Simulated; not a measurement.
{"formula": "Yb(CH3ON)2(HCO2)3", "space_group": "C2", "property": "Bader charges", "method": {"name": "r²SCAN, with Bader's analysis of the density", "program": "our DFT code", "known_error": "In our tests on over 100 crystals, our DFT code's and VASP's mean charges of an element differed by 0.01 e in the median, and by about 0.3 e at most, in perchlorates, where our DFT code's match a calculation with all the electrons."}, "notes": ["Sites are numbered by element in the order of the structure's list, and are given only where an element's atoms differ by 0.05 e or more.", "A Bader charge is not an oxidation state: in a salt it's usually smaller, and in an alloy it also counts how the atoms share the space.", "Our own script averages the atoms' charges, and gives any maximum of the density on a bond between two like atoms of a non-metal or metalloid to those atoms.", "The values leave out spin–orbit coupling.", "The remaining notes are on the crystal's structure and ground state.", "Another structure of this formula may hold other molecules, as an isomer does, and then isn't a form of the same compound.", "r²SCAN binds trivalent Yb too weakly, by about 0.6 eV for each Yb atom beyond its usual error, and divalent YbCl₂ by 0.4, in our tests against measurement. It also puts Yb's filled 4f levels too high, which narrows the gap of a compound of divalent Yb or closes it.", "Beside the open 4f shell of trivalent Ce, Eu or Yb, the gap in r²SCAN usually opens at the 4f levels, and was 4 to 8 times too narrow in our tests on five oxides.", "With spin–orbit coupling a gap in r²SCAN is usually too narrow, so it needn't be nearer the real one than the gap without.", "r²SCAN can choose the wrong magnetic order, or give one to a crystal that really has none."], "caution": "The crystal's structure or ground state is in some doubt; see the notes after the results.", "values": {"mean_charges_e": {"N": -1.33, "H": 0.26, "Yb": 2.3, "C": 1.66, "O": -1.29}, "charges_of_unlike_sites_e": {"H1": 0.11, "H2": 0.07, "H3": 0.49, "H4": 0.06, "H5": 0.5, "C1": 1.69, "C2": 1.57, "C3": 1.73}, "mean_basin_volumes_Å3": {"N": 16.8, "H": 4.6, "Yb": 12.0, "C": 6.3, "O": 15.4}}, "structure": {"cell": {"a": 11.187, "b": 7.054, "c": 6.477, "beta": 108.84}, "sites": [["N", "4c", 0.1513, 0, 0.9656], ["H", "2a", 0, 0.3983, 0], ["H", "4c", 0.0088, 0.0279, 0.6802], ["H", "4c", 0.1248, 0.8628, 0.9671], ["H", "4c", 0.1884, 0.8394, 0.3771], ["H", "4c", 0.2212, 0.0567, 0.0934], ["Yb", "2b", 0, 0.4819, 0.5], ["C", "2a", 0, 0.553, 0], ["C", "4c", 0.0874, 0.1032, 0.7976], ["C", "4c", 0.239, 0.7748, 0.5363], ["O", "4c", 0.0047, 0.6368, 0.8307], ["O", "4c", 0.111, 0.2718, 0.7687], ["O", "4c", 0.1473, 0.3133, 0.3742], ["O", "4c", 0.1758, 0.6655, 0.6162]], "relaxed_in": "r²SCAN", "starting_structure": "a measured one from the Crystallography Open Database"}, "ground_state": {"method": "r²SCAN", "program": "our DFT code", "energy_above_hull_meV_per_atom": 120, "magnetic_order": "ferromagnetic", "kind_of_order_is_decided_in_this_method": false}, "notes_on_the_results": {"notes": ["The remaining notes are on the crystal's structure and ground state.", "Another structure of this formula, a measured one (COD 1562665) in space group C222_1, lies 7 meV per atom below the crystal.", "The magnetic order is undecided, since the lowest states are too close to rank with confidence."]}, "run_times": {"this_property": ["Our DFT code, r²SCAN single point with Bader charges (25 atoms, 6×6×6 k-mesh, spin-polarised): 68 s on 16 vCPUs (Intel Xeon)."]}}